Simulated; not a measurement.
{"material": "amorphous Al₁O₀.₆N₀.₆ on 4H-SiC", "family": "amorphous insulators on GaN and silicon carbide", "design": {"channel": "4H-SiC", "host": "Al", "guest": null, "share": 0.1, "nitrogen": 0.5}, "what": "one cell of amorphous Al₁O₀.₆N₀.₆", "formula": "Al60N36O36", "method": "Quenched from the melt with the learned potential PET-MAD, which also gave the vibrations, and relaxed with its cell in r²SCAN (our DFT code). The gap with vibrations is from one snapshot, so its difference from the gap at rest is noisy. A gap is at Γ. It passes over one filled level for every 20 anions, and up to as many empty ones that are spread over fewer than ten atoms. Our DFT code is version 0.2.0, and VASP is version 6.6.1, in our patched build r10. PET-MAD gives forces in two ways, as the gradient of its energy and by a quicker direct prediction, which needn't agree with it. This cell was quenched with the gradient, and the glasses in the method's own check against measurements with the direct forces. The optical permittivity is from r²SCAN in VASP.", "check_against_measurements": {"summary": "Barriers for holes were compared with 18 photoemission values from three groups, mostly of simple oxides on GaN. A change of insulator within one group's values was 0.63 eV off, against 1.03 eV for predicting no change, but among the metal oxides alone it was hardly better than predicting no change. Barriers for electrons failed the same check (1.6 eV off, no better than no change), and oxynitrides, the interface's own dipole and the other properties are unchecked.", "properties": {"barrier for holes": {"bar": "missed, with an error in a change of 0.63 eV, where 0.5 was allowed and predicting no change gives 1.03", "least_change_taken_as_resolved": "0.65 eV"}}, "failed": {"barrier for electrons": "an error in a change of 1.63 eV, against a bar of 0.50 and 1.60 for predicting no change"}}, "known_limit": "Against 12 measured cases on GaN and SiC, ten of this method's conduction edges were within about 0.8 eV, as often high as low. MgO's was about 3 eV too low, and that of an oxide of Al and Ti 1.5 eV too high. So a change in the barrier for electrons between insulators was no better than predicting none.", "caveats": ["By our own rule, a cell is partly crystallised if its cations' strongest Bragg peak is over half a perfect crystal's. Glassy ones have 0.15 to 0.4 of it, and some lie between.", "The hybrid's gaps of these glasses can miss those of real films by about 2 eV either way. Silica's is 9.9 eV against a measured 8.9 (Afanas'ev and Stesmans, 2000), and MgO's barriers on GaN are 2.3 eV for holes and 0.1 for electrons, against a measured 1.2 and 2.8 (Supardan and colleagues, 2019)."], "quench_ps": 13.8, "partly_crystallised": false, "density_g_cm3": 2.97, "optical_permittivity_zz": 3.495, "gap_ev": {"r2scan": 2.959, "hse06": 3.766, "dielectric_dependent_pbe0": 4.8, "dielectric_dependent_pbe0_with_vibrations": 4.602}, "cations": {"Al": {"anions_around": 4.083, "median_bond_angstrom": 1.851}}, "largest_force_left_ev_angstrom": 0.02, "structure_from_learned_potential": {"lattice_angstrom": [[11.482, 0.0, 0.0], [0.0, 11.482, 0.0], [0.0, 0.0, 11.482]], "sites_fractional": [["Al", 0.504, 0.6485, 0.2206], ["N", 0.8728, 0.7798, 0.1348], ["Al", 0.0655, 0.6507, 0.1307], ["N", 0.0208, 0.3371, 0.3957], ["O", 0.2814, 0.5533, 0.6943], ["O", 0.4912, 0.8228, 0.9407], ["Al", 0.2871, 0.2143, 0.8659], ["O", 0.7739, 0.3844, 0.7479], ["O", 0.7888, 0.2117, 0.3252], ["Al", 0.8674, 0.6928, 0.5195], ["Al", 0.2798, 0.3847, 0.0432], ["N", 0.9085, 0.4225, 0.9557], ["Al", 0.5043, 0.3123, 0.9018], ["Al", 0.2548, 0.4677, 0.8176], ["Al", 0.6099, 0.6606, 0.5115], ["Al", 0.7756, 0.7053, 0.7239], ["Al", 0.7297, 0.5319, 0.2874], ["N", 0.4579, 0.1483, 0.5475], ["N", 0.7394, 0.617, 0.5964], ["Al", 0.214, 0.8937, 0.4519], ["O", 0.6945, 0.7179, 0.9887], ["Al", 0.9546, 0.0159, 0.8648], ["Al", 0.9466, 0.4695, 0.4424], ["Al", 0.0618, 0.1843, 0.4333], ["Al", 0.7163, 0.7636, 0.1301], ["N", 0.8205, 0.0778, 0.7729], ["O", 0.2215, 0.6377, 0.1449], ["Al", 0.9801, 0.5609, 0.8885], ["N", 0.8534, 0.8937, 0.9264], ["O", 0.6634, 0.8169, 0.7729], ["O", 0.8201, 0.0005, 0.513], ["Al", 0.3881, 0.6712, 0.4231], ["O", 0.1318, 0.724, 0.7059], ["O", 0.7693, 0.2082, 0.5903], ["Al", 0.6783, 0.2816, 0.2382], ["N", 0.6013, 0.8222, 0.5321], ["N", 0.5902, 0.3012, 0.3672], ["N", 0.1738, 0.2853, 0.962], ["O", 0.1494, 0.3829, 0.606], ["Al", 0.528, 0.8612, 0.6638], ["Al", 0.3781, 0.8525, 0.8377], ["Al", 0.2897, 0.0195, 0.2052], ["Al", 0.5237, 0.2574, 0.6393], ["O", 0.3592, 0.3771, 0.4224], ["O", 0.0528, 0.7152, 0.279], ["Al", 0.0929, 0.1741, 0.067], ["Al", 0.9009, 0.7309, 0.2842], ["Al", 0.7694, 0.4642, 0.8801], ["N", 0.516, 0.5891, 0.8314], ["O", 0.439, 0.3894, 0.0304], ["O", 0.4011, 0.569, 0.2994], ["N", 0.8318, 0.6177, 0.8447], ["O", 0.2095, 0.2248, 0.4087], ["N", 0.0288, 0.6927, 0.9701], ["Al", 0.7244, 0.2862, 0.4631], ["Al", 0.4655, 0.1455, 0.1137], ["Al", 0.3102, 0.2789, 0.3052], ["O", 0.8816, 0.7856, 0.6491], ["O", 0.4173, 0.1818, 0.2617], ["N", 0.2621, 0.7926, 0.927], ["O", 0.6221, 0.1666, 0.1459], ["Al", 0.6998, 0.914, 0.452], ["N", 0.988, 0.2666, 0.1599], ["Al", 0.7436, 0.2275, 0.7448], ["N", 0.2529, 0.7324, 0.4742], ["Al", 0.1088, 0.2453, 0.673], ["Al", 0.5368, 0.927, 0.0377], ["Al", 0.3606, 0.0619, 0.6398], ["N", 0.0098, 0.0492, 0.012], ["Al", 0.3037, 0.6668, 0.0154], ["Al", 0.0802, 0.3845, 0.2507], ["N", 0.2382, 0.1497, 0.7268], ["O", 0.2779, 0.5221, 0.9594], ["Al", 0.2679, 0.7786, 0.6296], ["N", 0.307, 0.9517, 0.3407], ["O", 0.7611, 0.4098, 0.1917], ["N", 0.0579, 0.9277, 0.7735], ["O", 0.0096, 0.5033, 0.1622], ["O", 0.4541, 0.6318, 0.0744], ["N", 0.4545, 0.9828, 0.7538], ["N", 0.4062, 0.7644, 0.7052], ["N", 0.0357, 0.1271, 0.5835], ["Al", 0.903, 0.9464, 0.0738], ["N", 0.0906, 0.4822, 0.8048], ["Al", 0.1149, 0.6623, 0.4202], ["Al", 0.9099, 0.1555, 0.2473], ["Al", 0.51, 0.5192, 0.9749], ["Al", 0.9368, 0.9399, 0.4286], ["O", 0.4753, 0.7669, 0.314], ["N", 0.242, 0.3791, 0.1964], ["N", 0.0051, 0.5955, 0.5337], ["O", 0.8286, 0.0354, 0.1822], ["O", 0.0044, 0.2412, 0.7836], ["Al", 0.6779, 0.0334, 0.216], ["Al", 0.7362, 0.9541, 0.8434], ["N", 0.426, 0.1705, 0.9563], ["Al", 0.7257, 0.4579, 0.6163], ["O", 0.8639, 0.5831, 0.3415], ["N", 0.1615, 0.5165, 0.3702], ["Al", 0.9044, 0.3965, 0.1104], ["O", 0.2061, 0.1289, 0.1578], ["N", 0.257, 0.9421, 0.6013], ["O", 0.6222, 0.0102, 0.9342], ["Al", 0.8759, 0.0982, 0.6177], ["Al", 0.118, 0.7939, 0.867], ["O", 0.6452, 0.8961, 0.143], ["N", 0.4357, 0.9871, 0.1411], ["Al", 0.2625, 0.5284, 0.2524], ["O", 0.6334, 0.4209, 0.9473], ["O", 0.9921, 0.07, 0.3481], ["Al", 0.1979, 0.3847, 0.4599], ["N", 0.8283, 0.8133, 0.3966], ["O", 0.6584, 0.6421, 0.2013], ["Al", 0.4612, 0.9215, 0.304], ["Al", 0.8636, 0.7385, 0.9647], ["Al", 0.5135, 0.1559, 0.3978], ["Al", 0.5079, 0.4376, 0.4541], ["Al", 0.0375, 0.3468, 0.8833], ["N", 0.5974, 0.0111, 0.3536], ["Al", 0.43, 0.6057, 0.693], ["O", 0.8104, 0.4127, 0.4909], ["Al", 0.1414, 0.0268, 0.6746], ["N", 0.5923, 0.3819, 0.5818], ["N", 0.5859, 0.2226, 0.7851], ["Al", 0.0266, 0.8282, 0.6468], ["Al", 0.5203, 0.0908, 0.8493], ["N", 0.4675, 0.5906, 0.5361], ["O", 0.6195, 0.5464, 0.3898], ["O", 0.3628, 0.3496, 0.8149], ["Al", 0.5872, 0.7211, 0.8802], ["N", 0.0571, 0.8629, 0.4924], ["Al", 0.1157, 0.5441, 0.6563]]}, "structure_after_r2scan": {"lattice_angstrom": [[11.4, -0.101, -0.007], [-0.101, 11.39, 0.246], [-0.007, 0.246, 11.629]], "sites_fractional": [["Al", 0.5042, 0.6459, 0.2243], ["N", 0.8744, 0.779, 0.1332], ["Al", 0.0605, 0.6555, 0.1311], ["N", 0.0257, 0.3381, 0.3929], ["O", 0.2795, 0.557, 0.6961], ["O", 0.4911, 0.8206, 0.944], ["Al", 0.2857, 0.2152, 0.8668], ["O", 0.7772, 0.3838, 0.7451], ["O", 0.7885, 0.2134, 0.326], ["Al", 0.871, 0.6951, 0.522], ["Al", 0.2773, 0.3807, 0.0485], ["N", 0.9064, 0.4177, 0.9537], ["Al", 0.5035, 0.3124, 0.8943], ["Al", 0.2527, 0.4725, 0.8234], ["Al", 0.6104, 0.6615, 0.5109], ["Al", 0.773, 0.7055, 0.7218], ["Al", 0.7305, 0.5307, 0.2894], ["N", 0.4628, 0.1428, 0.5443], ["N", 0.7402, 0.6171, 0.5964], ["Al", 0.2194, 0.8981, 0.4581], ["O", 0.6957, 0.7126, 0.9889], ["Al", 0.9533, 0.0163, 0.863], ["Al", 0.9556, 0.475, 0.4343], ["Al", 0.062, 0.1839, 0.4357], ["Al", 0.7166, 0.7616, 0.1259], ["N", 0.818, 0.0768, 0.7697], ["O", 0.2181, 0.6418, 0.1425], ["Al", 0.979, 0.5603, 0.8876], ["N", 0.8504, 0.8942, 0.9277], ["O", 0.6629, 0.8168, 0.773], ["O", 0.8223, 0.9989, 0.5126], ["Al", 0.386, 0.668, 0.4266], ["O", 0.1297, 0.7242, 0.7087], ["O", 0.7683, 0.2075, 0.5878], ["Al", 0.6788, 0.2825, 0.2379], ["N", 0.6018, 0.8224, 0.533], ["N", 0.5866, 0.3017, 0.3613], ["N", 0.1729, 0.2842, 0.9637], ["O", 0.1466, 0.3857, 0.6042], ["Al", 0.5312, 0.8633, 0.6622], ["Al", 0.3807, 0.8503, 0.8352], ["Al", 0.3013, 0.0395, 0.2208], ["Al", 0.5305, 0.2506, 0.632], ["O", 0.3586, 0.3783, 0.4266], ["O", 0.0542, 0.7221, 0.2775], ["Al", 0.0894, 0.1709, 0.0675], ["Al", 0.9014, 0.735, 0.2841], ["Al", 0.7682, 0.4606, 0.8758], ["N", 0.511, 0.5878, 0.8384], ["O", 0.4375, 0.3772, 0.0351], ["O", 0.3963, 0.5692, 0.304], ["N", 0.8299, 0.6172, 0.8435], ["O", 0.2111, 0.222, 0.4117], ["N", 0.0248, 0.6908, 0.9692], ["Al", 0.7198, 0.2913, 0.4624], ["Al", 0.4689, 0.1522, 0.107], ["Al", 0.3143, 0.2844, 0.3121], ["O", 0.8831, 0.786, 0.6477], ["O", 0.4092, 0.1807, 0.256], ["N", 0.2618, 0.7907, 0.9224], ["O", 0.6245, 0.1722, 0.1434], ["Al", 0.7019, 0.9144, 0.45], ["N", 0.9854, 0.2649, 0.1582], ["Al", 0.7453, 0.2263, 0.7415], ["N", 0.2564, 0.7357, 0.4807], ["Al", 0.1083, 0.2465, 0.674], ["Al", 0.5315, 0.9266, 0.0392], ["Al", 0.3616, 0.0615, 0.6415], ["N", 0.0057, 0.0522, 0.0065], ["Al", 0.3041, 0.6658, 0.0155], ["Al", 0.0767, 0.3761, 0.2442], ["N", 0.2405, 0.1518, 0.7281], ["O", 0.277, 0.5206, 0.9641], ["Al", 0.2691, 0.775, 0.6346], ["N", 0.3184, 0.9577, 0.3509], ["O", 0.7606, 0.414, 0.19], ["N", 0.0546, 0.9269, 0.7737], ["O", 0.0084, 0.5024, 0.1607], ["O", 0.4537, 0.6232, 0.0794], ["N", 0.4581, 0.9823, 0.7525], ["N", 0.41, 0.7638, 0.7062], ["N", 0.0356, 0.128, 0.5867], ["Al", 0.9007, 0.9463, 0.0723], ["N", 0.0888, 0.4827, 0.8052], ["Al", 0.1162, 0.6721, 0.422], ["Al", 0.9061, 0.1541, 0.25], ["Al", 0.5081, 0.5123, 0.9813], ["Al", 0.9384, 0.9392, 0.4293], ["O", 0.4787, 0.7641, 0.3149], ["N", 0.2397, 0.3823, 0.2013], ["N", 0.0053, 0.5968, 0.5337], ["O", 0.8286, 0.0339, 0.1823], ["O", 0.0057, 0.2401, 0.7846], ["Al", 0.6756, 0.0313, 0.2096], ["Al", 0.7329, 0.954, 0.8447], ["N", 0.4254, 0.1669, 0.9508], ["Al", 0.7337, 0.4566, 0.6103], ["O", 0.8671, 0.5839, 0.3357], ["N", 0.1606, 0.5263, 0.3749], ["Al", 0.9016, 0.3971, 0.1081], ["O", 0.1981, 0.1234, 0.1604], ["N", 0.2544, 0.9424, 0.6082], ["O", 0.6209, 0.0107, 0.9348], ["Al", 0.8736, 0.0961, 0.6161], ["Al", 0.1164, 0.7923, 0.8649], ["O", 0.6439, 0.8925, 0.141], ["N", 0.4392, 0.9916, 0.1446], ["Al", 0.2562, 0.534, 0.2535], ["O", 0.6302, 0.4136, 0.9428], ["O", 0.9919, 0.0722, 0.3514], ["Al", 0.1927, 0.3869, 0.4578], ["N", 0.8297, 0.8138, 0.3964], ["O", 0.6576, 0.6391, 0.2001], ["Al", 0.4654, 0.9184, 0.3053], ["Al", 0.8617, 0.7363, 0.9615], ["Al", 0.5152, 0.1499, 0.3952], ["Al", 0.5073, 0.4397, 0.4544], ["Al", 0.0351, 0.3436, 0.8835], ["N", 0.6009, 0.0106, 0.3499], ["Al", 0.432, 0.6045, 0.6956], ["O", 0.8161, 0.415, 0.4854], ["Al", 0.142, 0.029, 0.6788], ["N", 0.6021, 0.3761, 0.5707], ["N", 0.585, 0.2241, 0.7802], ["Al", 0.0292, 0.8304, 0.6464], ["Al", 0.5191, 0.0902, 0.8475], ["N", 0.4686, 0.5866, 0.5399], ["O", 0.619, 0.5502, 0.3897], ["O", 0.3607, 0.3556, 0.8189], ["Al", 0.5859, 0.7196, 0.8835], ["N", 0.0595, 0.8609, 0.491], ["Al", 0.1147, 0.5429, 0.6548]]}, "run_times": ["r²SCAN and HSE06 on the channel's crystal in our DFT code (8 atoms): 8 s on 16 vCPUs (Intel Xeon).", "melt and quench of the insulator on the channel with PET-MAD, 10 runs (303 atoms): 832 to 2,089 s each on 16 vCPUs (AMD EPYC, Intel Xeon).", "r²SCAN relaxation of the stack in our DFT code, 10 runs (399 atoms): 154 to 648 s each on 16 vCPUs (AMD EPYC, Intel Xeon).", "melt, quench and vibrations of the glass with PET-MAD, on its energy's gradient, 6 runs (132 atoms): 3,663 to 5,017 s each on 4 vCPUs (Intel Xeon).", "r²SCAN relaxation of the glass in our DFT code, 6 runs (132 atoms): 74 to 415 s each on 16 vCPUs (AMD EPYC, Intel Xeon).", "levels of the glass in our DFT code, once with HSE06 and twice with dielectric-dependent PBE0, 6 runs (132 atoms): 124 to 283 s each on 16 vCPUs (AMD EPYC)."]}